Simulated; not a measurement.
{"formula": "Ba2CaCu4O8", "space_group": "Cmmm", "property": "orbital make-up of the electronic states", "method": {"name": "r²SCAN, with Löwdin's projections of the states", "program": "our DFT code", "known_error": "In our tests on 61 crystals, our DFT code and VASP agreed within 0.05 eV on a centre and 1 point on a share nine times in ten, but another choice of orbitals often changes a share by 10 to 60% of itself, and typically moves a centre by 0.1 eV, or by 0.3 for an early metal's d and 0.7 for a metal's p."}, "notes": ["Our DFT code projects the states on free atoms' orbitals, made orthogonal by Löwdin's method, and our own script averages over energy, so counts and shares are approximate.", "A shell's centre is the mean energy of the middle 80% of its filled states, over all its element's atoms, and its marks are the means around their 10% and 90% points. Its count includes its share of the bonds, so a formally empty shell has one too.", "What a shell has below the lowest energy that is counted, as in the 2s bands of N, O and F, is left out, so its count can be short.", "Energies are from the Fermi level, and states are counted down to −12 eV, or −17 for Ba 5p. A shell may have gaps between its marks, so its centre is a mean and needn't be a level. Weight in a distant band can pull a mark far out, and the centre too.", "Densities of states are of both spins, and are converged to about 5%, except beside narrow peaks and in dips. Those at the Fermi level are averaged over about 0.1 eV, so beside a steep edge they take in its tail.", "The rest of the states lies in shells that aren't named, such as most elements' outer s, or in no orbital, as between the atoms. Most metals' empty p shells aren't projected on, so their neighbours' counts and shares take in part of that weight.", "The empty d shells of Ba and Ca are projected on for the shares, and not for the counts.", "The d shells of Ba and Ca are wide enough to take in part of the neighbours' states, so their weight at the Fermi level can be too high.", "These states are calculated without spin–orbit coupling, which would split Ba 5p.", "The remaining notes are on the crystal's structure and ground state.", "Without a U, r²SCAN can turn an insulating oxide or halide with moments into a metal.", "r²SCAN can give a metal moments that are too large, or that the real one lacks, and can choose the wrong order."], "caution": "The crystal's structure or ground state is in some doubt; see the notes after the results.", "values": {"filled_shells": {"Ba 5p": {"electrons_per_atom": 5.9, "centre_eV": -10.88, "lower_mark_eV": -11.3, "upper_mark_eV": -9.4}, "Cu 3d": {"electrons_per_atom": 9.2, "centre_eV": -2.9, "lower_mark_eV": -5.0, "upper_mark_eV": -1.0}, "O 2p": {"electrons_per_atom": 5.2, "centre_eV": -2.77, "lower_mark_eV": -5.7, "upper_mark_eV": -0.7}}, "states_at_the_fermi_level_per_eV_per_atom": 0.23, "mean_states_per_eV_per_atom_in_ranges_from_the_fermi_level": {"−1.5 to 0 eV": 1.02, "−0.3 to 0 eV": 0.23, "0 to 0.3 eV": 0.23, "0 to 1.5 eV": 0.19}, "shares_at_the_fermi_level_percent": {"O 2p": 45, "Cu 3d": 44, "Ba 5d": 1, "the rest": 10}, "states_at_the_fermi_level_per_eV_per_atom_of_its_element": {"Ba 5d": 0.015, "Ca 3d": 0.007, "Cu 3d": 0.37, "O 2p": 0.19}}, "structure": {"cell": {"a": 3.805, "b": 27.518, "c": 3.835}, "sites": [["Ba", "4i", 0, 0.1325, 0], ["Ca", "2a", 0, 0, 0], ["Cu", "4j", 0, 0.2874, 0.5], ["Cu", "4j", 0, 0.4386, 0.5], ["O", "4i", 0, 0.4439, 0], ["O", "4j", 0, 0.0554, 0.5], ["O", "4j", 0, 0.2195, 0.5], ["O", "4j", 0, 0.353, 0.5]], "relaxed_in": "r²SCAN", "starting_structure": "a calculated one, made by putting other elements into a structure from the Materials Project or the Crystallography Open Database and relaxing it with the learned potential PET-OMat"}, "ground_state": {"method": "r²SCAN", "program": "our DFT code", "energy_above_hull_meV_per_atom": 30, "magnetic_order": "antiferromagnetic", "kind_of_order_is_decided_in_this_method": false}, "notes_on_the_results": {"notes": ["Within 1.5 eV of the Fermi level the density of states, per eV and atom and averaged over about 0.1 eV, is highest (1.53) at −1.25 eV. It stays above half of that from −1.73 to −0.53 eV, which reaches beyond those 1.5 eV. Within 1.5 eV of the Fermi level it is lowest (0.17) at +0.95 eV.", "The remaining notes are on the crystal's structure and ground state.", "The magnetic order is undecided, since the lowest states are too close to rank with confidence."]}, "run_times": {"this_property": ["Our DFT code, r²SCAN single point with density of states, 2 runs (15 atoms, 900 k-points, 17×17×17 k-mesh for the density of states, spin-polarised): 8.1 to 11 min each on 16 vCPUs (AMD EPYC).", "Of these, the runs added for the analysis of the shells (methods run: r²SCAN) used 2.2 vCPU-hours.", "Of these, the runs added for the analysis of the Fermi level (methods run: r²SCAN) used 2.9 vCPU-hours.", "A calculation may also rest on runs that weren't added for it."]}}